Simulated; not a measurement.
{"formula": "Rb4SnGeTe6", "space_group": "P1", "property": "Mössbauer parameters", "of": {"nucleus": "119Sn"}, "method": {"name": "r²SCAN+rVV10", "program": "dft", "known_error": "In our tests its isomer shifts missed 27 measured ones by 0.12 mm/s on average, and its splittings were typically a quarter off, and too large for tin(II)."}, "notes": ["The parameters are for atoms at rest. Velocities are for the γ ray of 23.87 keV. The splitting has the sign of eQVzz, for the excited level's tabulated quadrupole moment Q of −132 mb (Stone, IAEA, INDC(NDS)-0833, 2021).", "The isomer shift is against CaSnO₃ or SnO₂, from the density at the nucleus by a straight line that is fitted to the measured shifts of 27 sites. How well it ranks similar crystals hasn't been tested.", "Spin–orbit coupling is left out, which can move the gradients at and beside Sn and Te. In our tests it moved some heavy elements' by next to nothing, and Bi's in Bi₂Se₃ by over half.", "Where the asymmetry is near 1, the signs and Vzz's axis say little.", "The remaining notes are on the crystal's structure and ground state.", "The gap in r²SCAN+rVV10 is typically 20 to 30% too narrow, by our tests.", "With spin–orbit coupling a gap in r²SCAN+rVV10 is usually too narrow, so it needn't be nearer the real one than the gap without."], "structure": {"cell": {"a": 7.458, "b": 8.045, "c": 9.568, "alpha": 73.71, "beta": 73.72, "gamma": 67.34}, "sites": [["Rb", "1a", 0, 0, 0], ["Rb", "1a", 0.2456, 0.3297, 0.2133], ["Rb", "1a", 0.5158, 0.279, 0.573], ["Rb", "1a", 0.7738, 0.598, 0.7851], ["Sn", "1a", 0.5242, 0.7435, 0.2068], ["Ge", "1a", 0.2367, 0.8617, 0.5807], ["Te", "1a", 0.0349, 0.1913, 0.6048], ["Te", "1a", 0.1424, 0.7588, 0.3722], ["Te", "1a", 0.252, 0.6107, 0.8131], ["Te", "1a", 0.5141, 0.0095, 0.9606], ["Te", "1a", 0.5991, 0.8526, 0.437], ["Te", "1a", 0.7361, 0.3929, 0.1811]], "relaxed_in": "r²SCAN+rVV10", "starting_structure": "a calculated one from the Open Quantum Materials Database"}, "values": {"sites": {"Sn": {"isomer_shift_mm_per_s": 1.75, "quadrupole_splitting_mm_per_s": -0.97, "Vzz_1e21_V_per_m2": 10.4, "asymmetry": 0.92, "Vzz_axis": "at 83° to its shortest bond (to Te)"}}}, "ground_state": {"method": "r²SCAN+rVV10", "program": "dft", "energy_above_hull_meV_per_atom": 21, "magnetic_order": "none"}, "notes_on_the_results": {"notes": ["By Löwdin's projections, Sn's valence shell holds 1.35 s and 2.31 p electrons, of which the p orbital along the axis of Vzz holds 0.75 electrons, and the two across it 0.78 each on average. These counts move charge from anions to cations, so they compare only between sites with like neighbours, and to about 0.03 electron. In our tests an imbalance of under 0.2 electron followed the gradient poorly. In a few test crystals an s electron was worth about +3.6 mm/s of shift, and a p electron −0.4."]}, "run_times": {"this_property": ["r²SCAN+rVV10 single point with electric field gradients (12 atoms, 90 k-points): 27 s on 16 vCPUs (Intel Xeon).", "r²SCAN+rVV10 single point (12 atoms, 90 k-points): 32 s on 16 vCPUs (Intel Xeon).", "Together these used 16 vCPU-minutes."]}}